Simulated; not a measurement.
{"material": "amorphous Al₂O₃", "defect": "interstitial Ca", "method": "These results are calculated by density functional theory, in the hybrid HSE06 unless a key names another functional. The film is modelled by 6 periodic cells, with no surface, which were chosen from 8 for a low energy and a wide gap. First the learned potential PET-MAD-S 1.6 quenched them from the melt at about 60 K/ps, with springs to keep hot anions from pairing. r²SCAN then aged each by keeping whichever of over 100 local disturbances lowered it, and r²SCAN+rVV10 relaxed it to zero stress. Plain r²SCAN then relaxed its atoms once more. Each site is a random hollow of a cell. The film only relaxes about the defect, and isn't melted or annealed with it, so an impurity that was there during growth may be bonded otherwise. The search can move the defect by a bond or more, and to another place at each charge. Our plane-wave PAW DFT code relaxed each charge at fixed volume and spin, first in r²SCAN (500 eV) from distorted starts and from the neighbouring charges' structures, and then in HSE06 (450 eV) from the best of those, at the k-point (¼, ¼, ¼), with Γ too for the band edges. Spin–orbit coupling and zero-point motion are left out. Charged cells have Kumagai and Oba's correction, and vertical levels that of Gake et al., both in our own code, with the film's dielectric constants from perturbation theory in r²SCAN, at Γ in one to three of its cells.", "known_error": "In our tests, mostly on vacancies, H and main-group guests in oxides and nitrides, a site's thermodynamic level in HSE06 moved by 0.05 eV in VASP at the same structures (root mean square), by 0.2 in a cell four times as large, and by 0.2 with 60% more starts, which moved a mean of six sites by 0.1. Most hardly moved, and a few by 1 eV or more. Those starts moved HSE06's vertical levels by 0.4 eV, and formation energies in both HSE06 and r²SCAN by 0.2, apart from two sites in Si₃N₄. Where we compared them, HSE06's gaps of such cells lay from about 1.5 eV under measured ones (SiO₂ and AlN) to about 1 over (Nb₂O₅), so whether a level near an edge is in a real film's gap isn't settled.", "check_against_measurements": "In HSE06, eleven vertical levels in amorphous oxides were 0.9 eV from measured absorption, photoemission and detrapping energies (root mean square), which misses our bar of 0.6, though an absorption also has the attraction that these leave out. The error in a change was 1.2 eV, against 2.1 for predicting none. HSE06's thermodynamic levels in two silicate glasses failed against redox potentials in melts: under 80% of pairs were in order, and changes were worse than predicting none. A melt compensates each charge and these cells don't, and the errors follow the defect's charge, by about 1 eV for each unit.", "definitions": "A level is the Fermi level at which two relaxed charges are equal in energy, whatever barrier lies between them. A vertical level keeps the atoms of its first charge, and has no attraction between electron and hole. Each method's edges are its own highest filled and lowest empty levels of the same cell with nothing added. They can be tail states, and they and the film's own traps can lie on the miscoordinated atoms that a fast quench leaves. U is the level at which a charge gains an electron less that at which it loses one. It is given only at sites where every carrier is on or beside the defect, and the spin on the Ca changes in both steps with no bond between anions made or broken, so its mean needn't be the difference of the mean levels. A carrier counts as spread if under about half of it lies in a sphere of 15 atoms' volume. So small a cell can't hold a shallow, hydrogen-like state. A state with no unpaired electron is spin-restricted. Each method has its own state of each charge, which is the lowest that it found, except that one with a spread carrier has to be 0.7 eV lower to count, and one with a carrier trapped elsewhere 0.5 eV. Charges that weren't tried can be lower, as the film itself can trap further carriers. A bond is any contact within 0.45 Å of the covalent radii's sum that no third atom bridges at over 80°. Formation energies have the Fermi level at the method's own valence edge, and exchange atoms with fcc Ca. They leave out what the glass itself gained, where undoing the defect shows a gain. If the Ca held all the change, its formal valence would be the charge. An atom's spin or share is that in its Voronoi cell.", "charges_tried": ["+2", "+1", "0"], "site": "1 of 6", "place_angstrom": [5.22, 9.42, 0.81], "the_host_cells_atoms_by_number_of_bonds_in_r2scan": {"Al": {"4": 16, "5": 25, "6": 3}, "O": {"3": 57, "4": 9}}, "structure_before_relaxing_made_from_the_r2scan_host": {"lattice_angstrom": [[10.449, 0.259, -0.019], [0.262, 10.756, 0.165], [-0.018, 0.166, 10.526]], "positions_angstrom": {"Al1": [6.58, 10.98, 6.12], "Al2": [1.52, 3.31, 2.31], "Al3": [10.37, 10.93, 10.51], "Al4": [8.77, 9.14, 6.63], "Al5": [0.96, 8.06, 4.69], "Al6": [7.98, 6.15, 5.68], "Al7": [7.41, 5.79, 0.95], "Al8": [1.61, 1.05, 4.25], "Al9": [8.69, 9.91, 3.99], "Al10": [6.87, 8.11, 9.58], "Al11": [3.22, 6.97, 6.41], "Al12": [0.59, 3.12, 9.96], "Al13": [7.49, 10.69, 8.89], "Al14": [1.97, 8.17, 0.34], "Al15": [7.81, 3.78, 6.49], "Al16": [9.69, 1.61, 2.25], "Al17": [3.84, 7.44, 8.91], "Al18": [6.01, 8.2, 6.85], "Al19": [8.77, 5.45, 8.91], "Al20": [4.64, 2.1, 4.0], "Al21": [2.36, 0.94, 8.54], "Al22": [9.95, 7.95, 9.27], "Al23": [9.3, 7.01, 3.03], "Al24": [0.28, 5.63, 0.72], "Al25": [6.92, 1.86, 1.5], "Al26": [3.53, 3.02, 10.41], "Al27": [8.29, 2.46, 8.82], "Al28": [2.07, 0.73, 1.0], "Al29": [0.48, 2.52, 6.94], "Al30": [1.43, 8.69, 7.69], "Al31": [2.34, 6.33, 3.1], "Al32": [4.79, 7.46, 1.51], "Al33": [3.37, 9.71, 3.6], "Al34": [5.03, 2.28, 7.23], "Al35": [3.55, 10.23, 6.75], "Al36": [7.92, 4.07, 3.42], "Al37": [2.69, 4.0, 5.0], "Al38": [4.94, 5.2, 5.42], "Al39": [5.03, 4.35, 2.28], "Al40": [3.0, 4.25, 7.91], "Al41": [9.11, 1.53, 5.36], "Al42": [6.05, 3.78, 9.64], "Al43": [5.94, 10.16, 3.1], "Al44": [8.3, 9.64, 1.15], "O45": [1.94, 4.58, 3.37], "O46": [7.37, 9.26, 7.85], "O47": [2.87, 2.28, 4.47], "O48": [5.61, 1.81, 5.51], "O49": [8.24, 3.07, 4.85], "O50": [7.26, 5.09, 9.97], "O51": [0.45, 1.38, 5.6], "O52": [5.01, 6.96, 5.99], "O53": [10.07, 8.86, 7.75], "O54": [2.48, 8.13, 3.67], "O55": [6.75, 4.95, 2.36], "O56": [8.8, 0.74, 9.12], "O57": [8.7, 5.3, 7.07], "O58": [3.09, 5.77, 5.11], "O59": [8.58, 5.74, 4.06], "O60": [0.42, 1.44, 0.49], "O61": [3.13, 1.2, 10.1], "O62": [4.38, 0.35, 3.52], "O63": [6.9, 3.4, 7.97], "O64": [2.2, 10.81, 2.81], "O65": [1.96, 10.34, 7.85], "O66": [0.55, 2.14, 3.14], "O67": [9.4, 3.76, 9.33], "O68": [7.03, 10.84, 1.94], "O69": [7.63, 7.79, 6.01], "O70": [8.44, 10.92, 6.26], "O71": [6.68, 4.94, 5.61], "O72": [0.93, 1.95, 8.52], "O73": [2.21, 3.86, 9.5], "O74": [0.57, 3.97, 1.0], "O75": [9.1, 6.2, 1.45], "O76": [1.55, 7.63, 6.25], "O77": [3.39, 8.48, 7.52], "O78": [3.28, 6.01, 8.01], "O79": [5.64, 2.51, 2.51], "O80": [9.16, 0.23, 1.28], "O81": [1.66, 3.81, 6.61], "O82": [7.11, 9.7, 10.31], "O83": [8.29, 7.22, 9.16], "O84": [4.59, 4.06, 4.02], "O85": [6.38, 7.2, 0.72], "O86": [4.09, 6.06, 2.31], "O87": [1.51, 6.75, 1.33], "O88": [4.86, 3.98, 0.5], "O89": [5.26, 9.76, 6.36], "O90": [4.51, 3.19, 8.81], "O91": [9.11, 2.58, 7.05], "O92": [0.46, 6.75, 3.66], "O93": [5.56, 7.6, 8.55], "O94": [9.7, 9.16, 10.57], "O95": [8.35, 2.8, 2.16], "O96": [4.81, 8.87, 2.59], "O97": [3.57, 1.15, 7.28], "O98": [8.56, 8.64, 2.68], "O99": [4.19, 3.9, 6.51], "O100": [6.98, 2.36, 10.28], "O101": [3.71, 7.99, 10.61], "O102": [1.62, 10.07, 10.91], "O103": [6.21, 0.95, 7.76], "O104": [2.65, 10.26, 5.2], "O105": [9.19, 0.72, 3.74], "O106": [2.79, 2.45, 1.48], "O107": [7.01, 10.05, 4.48], "O108": [9.82, 9.03, 5.05], "O109": [10.35, 6.18, 9.54], "O110": [1.44, 7.9, 9.27], "Ca111": [5.22, 9.42, 0.81]}}, "gap_in_hse06_ev": 5.67, "gap_in_r2scan_ev": 4.57, "levels": [{"charges": "+2/+1", "above_valence_edge_in_hse06_ev": 5.24, "below_conduction_edge_in_hse06_ev": 0.43, "above_valence_edge_in_r2scan_ev": 4.32}, {"charges": "+1/0", "above_valence_edge_in_hse06_ev": 5.19, "below_conduction_edge_in_hse06_ev": 0.48, "above_valence_edge_in_r2scan_ev": 4.42, "notes_on_hse06": ["Here a carrier lies mainly on the film's atoms beyond the defect's first neighbours at charge 0, in a trap that the film has anyway or that the defect made."]}, {"charges": "+2/0", "above_valence_edge_in_hse06_ev": 5.22, "below_conduction_edge_in_hse06_ev": 0.46, "above_valence_edge_in_r2scan_ev": 4.37, "notes_on_hse06": ["Here a carrier lies mainly on the film's atoms beyond the defect's first neighbours at charge 0, in a trap that the film has anyway or that the defect made."]}], "states_in_hse06": [{"charge": "+2", "unpaired_electrons": 0, "lowest_of_the_charges_tried_at_fermi_levels": "below 5.22 eV", "formation_energy_in_r2scan_ev": -7.65, "correction_included_in_hse06_ev": 1.3, "bonds_of_the_added_Ca": "O at 2.27, O at 2.28, O at 2.31, O at 2.36, O at 2.49, O at 2.55 Å", "unpaired_electrons_tried_in_either_method": [0], "starts": {"HSE06": 1, "r²SCAN": 6}, "largest_force_ev_per_angstrom": 0.019, "relaxed_positions_of_atoms_that_moved_over_0.15_angstrom": {"Al4": [8.77, 8.99, 6.48], "Al13": [7.91, 10.58, 8.49], "Al31": [2.28, 6.4, 2.92], "Al37": [2.57, 4.02, 4.89], "Al38": [4.89, 5.12, 5.58], "Al40": [2.8, 4.39, 7.77], "O46": [7.4, 9.08, 7.73], "O58": [3.08, 5.63, 5.35], "O61": [3.09, 1.04, 10.13], "O68": [6.85, 10.85, 1.77], "O69": [7.6, 7.73, 5.84], "O70": [8.44, 10.88, 6.43], "O82": [7.2, 9.76, 10.09], "O90": [4.75, 2.75, 9.14], "O97": [3.67, 1.05, 7.42], "O99": [4.28, 3.87, 6.85], "O103": [6.27, 0.82, 7.86], "O107": [7.09, 10.16, 4.43], "Ca111": [5.59, 11.2, -0.41]}}, {"charge": "+1", "unpaired_electrons": 1, "carriers": "on or beside the defect", "formation_energy_in_r2scan_ev": -3.34, "correction_included_in_hse06_ev": 0.45, "bonds_of_the_added_Ca": "O at 2.27, O at 2.30, O at 2.36, O at 2.43, O at 2.61, O at 2.63 Å", "atoms_with_most_spin": [{"atom": "Ca111", "spin": 0.19}], "unpaired_electrons_tried_in_either_method": [1], "starts": {"HSE06": 1, "r²SCAN": 16}, "largest_force_ev_per_angstrom": 0.046, "relaxed_positions_of_atoms_that_moved_over_0.15_angstrom": {"Al4": [8.77, 9.0, 6.49], "Al13": [7.9, 10.59, 8.51], "Al31": [2.28, 6.39, 2.92], "Al37": [2.58, 4.01, 4.89], "Al38": [4.89, 5.12, 5.57], "Al40": [2.8, 4.39, 7.78], "O46": [7.39, 9.11, 7.72], "O56": [8.95, 0.77, 9.1], "O58": [3.07, 5.63, 5.33], "O68": [6.89, 10.83, 1.8], "O69": [7.61, 7.74, 5.84], "O70": [8.45, 10.89, 6.43], "O82": [7.24, 9.78, 10.09], "O90": [4.75, 2.76, 9.12], "O97": [3.66, 1.06, 7.4], "O99": [4.27, 3.87, 6.83], "O103": [6.28, 0.83, 7.85], "Ca111": [5.52, 11.11, -0.42]}}, {"charge": "0", "unpaired_electrons": 0, "carriers": "some trapped elsewhere in the film", "lowest_of_the_charges_tried_at_fermi_levels": "above 5.22 eV", "formation_energy_in_r2scan_ev": 1.08, "bonds_of_the_added_Ca": "O at 2.23, O at 2.29, O at 2.36, O at 2.39, O at 2.47, O at 2.50 Å", "trapped_pairs": [{"what": "a pair of electrons", "mainly_on": [{"atom": "Al14", "share": 0.23, "from_the_added_atom_angstrom": 4.5, "bonds": "O at 1.83, O at 1.86, O at 1.91, O at 1.91 Å"}, {"atom": "Al33", "share": 0.15, "from_the_added_atom_angstrom": 4.6, "bonds": "O at 1.85, O at 1.92, O at 1.93, O at 2.01, O at 2.12 Å"}, {"atom": "Al28", "share": 0.11, "from_the_added_atom_angstrom": 3.6, "bonds": "O at 1.82, O at 1.82, O at 1.96, O at 1.99, O at 2.00 Å"}]}], "other_minima": [{"uncorrected_energy_over_this_in_hse06_ev": 0.16, "unpaired_electrons": 0}, {"uncorrected_energy_over_this_in_hse06_ev": 0.59, "unpaired_electrons": 2, "carriers": "some away from the defect"}], "unpaired_electrons_tried_in_either_method": [0, 2], "starts": {"HSE06": 4, "r²SCAN": 31}, "largest_force_ev_per_angstrom": 0.012, "relaxed_positions_of_atoms_that_moved_over_0.15_angstrom": {"Al3": [10.29, 11.06, 10.52], "Al4": [8.76, 8.96, 6.54], "Al13": [7.86, 10.61, 8.47], "Al14": [2.14, 8.47, 0.41], "Al16": [9.91, 1.64, 2.33], "Al21": [2.17, 0.65, 8.72], "Al25": [7.33, 1.66, 1.58], "Al31": [2.23, 6.49, 2.85], "Al32": [4.8, 7.64, 1.47], "Al33": [3.18, 9.68, 3.28], "Al34": [4.95, 2.17, 7.38], "Al36": [7.55, 3.66, 3.35], "Al37": [2.33, 4.01, 4.92], "Al38": [4.86, 5.03, 5.56], "Al39": [4.97, 4.67, 2.28], "Al40": [2.79, 4.36, 7.78], "Al42": [6.15, 3.72, 9.79], "O45": [1.99, 4.72, 3.28], "O46": [7.38, 9.09, 7.75], "O48": [5.47, 1.75, 5.61], "O49": [8.14, 2.99, 4.92], "O54": [2.48, 8.05, 3.8], "O58": [3.07, 5.51, 5.39], "O60": [0.4, 1.49, 0.64], "O62": [4.28, 0.54, 3.23], "O64": [1.75, 10.89, 2.88], "O65": [1.85, 10.33, 7.6], "O66": [0.59, 2.37, 3.3], "O68": [6.82, 10.73, 1.73], "O69": [7.55, 7.74, 5.87], "O70": [8.42, 10.88, 6.44], "O71": [6.61, 4.86, 5.72], "O74": [0.69, 4.05, 0.93], "O79": [6.24, 2.38, 2.88], "O80": [8.92, 0.4, 1.26], "O81": [1.5, 3.78, 6.58], "O82": [7.22, 9.78, 10.06], "O86": [4.05, 6.21, 2.23], "O87": [1.53, 6.85, 1.22], "O90": [4.78, 2.76, 9.14], "O95": [8.58, 2.82, 2.15], "O96": [4.92, 8.82, 2.77], "O97": [3.58, 0.93, 7.55], "O99": [4.25, 3.8, 6.85], "O100": [7.09, 2.3, 10.4], "O101": [3.84, 8.09, 10.48], "O102": [1.56, 10.37, 10.35], "O103": [6.22, 0.82, 7.84], "O104": [2.77, 10.33, 5.06], "O107": [7.04, 10.25, 4.43], "O110": [1.46, 8.04, 9.33], "Ca111": [5.58, 11.19, -0.36]}}]}